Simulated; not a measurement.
{"formula": "Ag3Cu2PuO6", "space_group": "C2/m", "property": "relaxed structure and formation energy", "method": {"name": "r²SCAN+U (U = 1 eV on Pu)", "program": "dft", "known_error": "On 18 oxides and halides of Np and Pu in our tests, each left out of the fit of its elements' energies, it missed measured formation enthalpies by 0.04 eV per atom on average, but, partly against estimated enthalpies, it put some halides 0.05 to 0.27 too low."}, "notes": ["A learned potential took the relaxation's first steps, and DFT finished it. No distortion of lower symmetry was looked for, except any that an order of spins or orbitals brings, so the crystal may be unstable against one.", "The values with spin–orbit coupling rest on a further run, with no atom moved and the spins started along c. All the others leave it out.", "The hull is built from a list of measured and predicted phases of these elements, in the same method. Most of those were relaxed by a learned potential and then loosely by DFT, which in a few left the potential's cell as it was.", "The energies of the metals with a U, and of O₂, F₂ and Cl₂, each have a shift that is fitted to measured formation enthalpies.", "The density takes Pu's mass number as 244.", "A label such as Ag1 counts that element's sites, in the structure's order.", "The formation energy is relative to fcc Ag, fcc Cu, Pu's fitted energy and O₂'s fitted energy.", "Our list of phases has no other structure of this formula, so none was compared.", "r²SCAN binds monovalent Cu in oxides too weakly against divalent Cu and the metal, by about 0.1 eV for each Cu atom in our test against measurement. So it makes Cu₂O unstable against CuO and Cu, though the real one is stable.", "The moments on plutonium are the spins alone, without the orbital moment, which opposes the spin and is usually as large or larger. The real moments on plutonium, and their order, may be quite different, or they may vanish.", "Plutonium has no stable isotope, so this crystal is radioactive.", "Its gap is called direct or indirect in the zone of the magnetic cell, which is twice as large as the crystal's primitive cell and folds its bands.", "The formation energy isn't corrected for spin–orbit coupling.", "r²SCAN+U can choose the wrong magnetic order, or give one to a crystal that really has none."], "caution": "Some of these results are doubtful; see the notes after them.", "values": {"formation_energy_eV_per_atom": -1.206, "energy_above_hull_meV_per_atom": 88, "band_gap_eV": 0.81, "gap_is_direct": false, "least_direct_gap_eV": 0.96, "density_g_per_cm3": 7.97, "volume_Å3_per_atom": 13.74, "magnetic_order": "antiferromagnetic", "kind_of_order_is_decided_in_this_method": true, "net_moment_μB_per_formula_unit": 0.0, "band_gap_with_spin_orbit_eV": 0.72, "dimensions_of_bonding": 3, "is_polar": false, "nearest_neighbours_Å": {"Cu–O": 1.97, "Ag–O": 2.04, "Pu–O": 2.1}, "neighbours": {"Ag1": "2 O at 2.13 Å (180° apart) and 2 Ag at 2.94 Å", "Ag2": "2 O at 2.04 Å (178° apart) and 6 Ag at 2.94 to 3.28 Å", "Cu": "6 O (2 at 1.97, 2 at 1.98 and 2 at 2.42 Å) [CuO₆ octahedron, uneven bonds, angles 83 to 100°]", "Pu": "6 O (4 at 2.10 and 2 at 2.29 Å) [PuO₆ octahedron, angles 80 to 100°]", "O1": "2 Cu at 1.97 Å, 1 Ag at 2.13 Å and 1 Pu at 2.29 Å", "O2": "2 Cu at 1.98 and 2.42 Å, 1 Ag at 2.04 Å and 1 Pu at 2.10 Å"}, "shortest_distances_of_other_pairs_Å": {"Cu–Cu": 2.91, "Cu–Pu": 3.06, "Ag–Cu": 3.58, "Ag–Pu": 3.63}, "lowest_mixture_of_other_formulas": [{"formula": "AgCuO2", "space_group": "P6_3/mmc", "share_of_atoms": 0.5, "formation_energy_eV_per_atom": -0.585}, {"formula": "PuO2", "space_group": "Fm-3m", "share_of_atoms": 0.25, "formation_energy_eV_per_atom": -3.613, "structure_is_from": "the Materials Project"}, {"formula": "Ag3O", "space_group": "P-31m", "share_of_atoms": 0.167, "formation_energy_eV_per_atom": -0.165, "structure_is_from": "the Materials Project"}, {"formula": "CuO", "space_group": "C2/c", "share_of_atoms": 0.083, "formation_energy_eV_per_atom": -0.845, "structure_is_from": "the Materials Project"}], "energy_above_that_mixture_meV_per_atom": 88}, "structure": {"cell": {"a": 5.765, "b": 9.036, "c": 6.538, "beta": 104.55}, "sites": [["Ag", "2a", 0, 0, 0], ["Ag", "4g", 0, 0.3258, 0], ["Cu", "4h", 0, 0.1608, 0.5], ["Pu", "2d", 0, 0.5, 0.5], ["O", "4i", 0.0989, 0, 0.3361], ["O", "8j", 0.0779, 0.322, 0.3227]], "relaxed_in": "r²SCAN+U (U = 1 eV on Pu)", "before_relaxation": {"source": "a calculated one from the Alexandria database", "space_group": "C2/m", "cell": {"a": 5.742, "b": 9.131, "c": 6.601, "beta": 103.19}, "sites": [["Ag", "2a", 0, 0, 0], ["Ag", "4g", 0, 0.3299, 0], ["Cu", "4h", 0, 0.1625, 0.5], ["Pu", "2d", 0, 0.5, 0.5], ["O", "4i", 0.1071, 0, 0.3349], ["O", "8j", 0.0847, 0.3266, 0.3229]]}}, "notes_on_the_results": {"notes": ["Through its 6 O, Cu shares edges with 3 Cu and 3 Pu. Through its 6 O, Pu shares edges with 6 Cu. That count leaves out Ag.", "The AgCuO₂ in the mixture lies 28 meV per atom below a measured form, which is in space group C2/m (COD 1509290).", "In rougher runs, whose k-points may differ, another magnetic order lies only 2.7 meV per Cu or Pu atom above the one that is given, and has a gap in r²SCAN+U that is about 0.3 eV narrower.", "An order of the f orbitals strains the crystal by up to 0.3% and shifts atoms by up to 0.02 Å, which is averaged out in the structure that is given. Before that averaging, Cu has 6 O (4 at 1.97 to 1.99 and 2 at 2.41 to 2.44 Å).", "Occupations of the f shells' natural orbitals, out of 1 for each spin, with U = 1 eV on Pu: Pu, majority 0.99 × 2, 0.98, 0.42, 0.36, 0.25, 0.14 and minority 0.21, 0.18, 0.15, 0.09, 0.06, 0.05, 0.01. These 5f orbitals are found without spin–orbit coupling, which would mix them, so the real states are combinations of them.", "The electrons with a U may settle in several states, and this is the lowest that a search found in this cell. The orbitals with a U have less symmetry than the starting structure, and the atoms were free to follow.", "The crystal has moments on Cu, which has no U, and in our tests on such compounds the gap in r²SCAN+U was typically a third of HSE06's."]}, "run_times": {"relaxation_and_ground_state": ["The learned potential PET-OMat, first guess at the structure, which DFT may not use (12 atoms): 8 s on 4 vCPUs (Intel Xeon).", "r²SCAN+U single point, 5 runs (12 atoms): from 48 s (100 k-points, light settings) to 4.7 min (64 k-points, spin-polarised) on 4 vCPUs (Intel Xeon), summing to 13 min.", "r²SCAN+U single point, 22 runs (spin-polarised): from 24 s (24 atoms, 24 k-points, light settings) to 4.1 min (12 atoms, 384 k-points) on 16 vCPUs (Intel Xeon), summing to 22 min.", "r²SCAN+U search for the lowest filling of the orbitals, 3 runs (spin-polarised, light settings): from 50 s (24 atoms, 12 k-points) to 8.3 min (12 atoms, 18 k-points) on 4 vCPUs (Intel Xeon), summing to 15 min.", "r²SCAN+U relaxation, 6 runs (spin-polarised): from 3.9 min (12 atoms, 120 k-points, 4 steps) to 12 min (24 atoms, 147 k-points, 7 steps) on 16 vCPUs (Intel Xeon), summing to 46 min.", "r²SCAN+U single point with band energies, 3 runs (24 atoms, spin-polarised): from 58 s (40 k-points, bands at 13 k-points) to 4.5 min (147 k-points, bands at 206 k-points) on 16 vCPUs (Intel Xeon), summing to 7.7 min.", "r²SCAN+U+SOC single point with band energies (24 atoms, 40 k-points, bands at 13 k-points): 10 min on 16 vCPUs (Intel Xeon).", "Together these used 25 vCPU-hours."]}}